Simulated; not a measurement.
{"formula": "B2O3", "space_group": "C2/m", "property": "refractive index and optical absorption", "method": {"name": "r²SCAN+rVV10 by independent particles, moved to HSE06's gap, without excitons, local fields, phonons or spin–orbit coupling", "program": "dft", "known_error": "In our tests on 54 crystals with direct gaps over 1.2 eV, it missed the refractive index measured below the gap by 3% on average, while Abbe numbers were about a quarter too high, and absorption near the edge was often only half the measured."}, "notes": ["Local fields would lower the index and the absorption most for light polarised perpendicular to its chains.", "The onsets share the error of HSE06's gap. In our tests on 19 crystals other than halides to which it gave over 6 eV, HSE06 missed the measured gap, mostly an edge of absorption, by 0.65 eV on average, and was usually too narrow.", "The remaining notes are on the crystal's structure and ground state.", "The gap in r²SCAN+rVV10 is typically 20 to 30% too narrow, by our tests."], "structure": {"cell": {"a": 10.559, "b": 2.396, "c": 7.39, "beta": 94.79}, "sites": [["B", "4i", 0.1355, 0, 0.3215], ["B", "4i", 0.3367, 0, 0.1619], ["O", "4i", 0.1291, 0, 0.9148], ["O", "4i", 0.2628, 0, 0.3039], ["O", "4i", 0.429, 0, 0.6685]], "relaxed_in": "r²SCAN+rVV10", "starting_structure": "a calculated one from the Alexandria database"}, "values": {"refractive_index_at_long_wavelengths": 1.6, "electronic_permittivity": 2.57, "refractive_index_at_589_nm": 1.62, "refractive_index_at_589_nm_by_polarisation": {"at 30° from c": 1.53, "at 25° from a": 1.63, "along b": 1.68}, "birefringence_at_long_wavelengths": 0.138, "birefringence_at_589_nm": 0.144, "abbe_number": 81, "onset_of_direct_absorption_at_1_per_μm_eV": 7.64, "onset_above_band_gap_eV": 1.1, "onset_of_direct_absorption_at_10_per_μm_eV": 8.84, "direct_absorption_at_589_nm_per_μm": 0, "efficiency_of_an_ideal_solar_cell_0.5_μm_thick_by_direct_absorption_percent": 0.0}, "measured": ["Measured on B2O3 (amorphous): refractive index 1.465 (at 546.1 nm, 293 K).", "Measured on B2O3 (phase not stated): refractive index 1.648 (at 589 nm, in the basal plane).", "Measured on B2O3 (amorphous, dense glass): refractive index 1.468 (at 589 nm, densified glass).", "Measured on B2O3 (amorphous): refractive index 1.45 (glass).", "Measured on B2O3 (hexagonal, P3121): size of the birefringence 0.033."], "ground_state": {"method": "r²SCAN+rVV10", "program": "dft", "energy_above_hull_meV_per_atom": 119, "magnetic_order": "none"}, "notes_on_the_results": {"notes": ["Every transition is moved up by 1.37 eV, which makes the least direct gap 7.43 eV, as in HSE06. The band gap in HSE06 is 6.55 eV, and without phonons nothing is absorbed between the two.", "The transition across r²SCAN+rVV10's least direct gap, at Γ, is weak: its Kane energy 2|p|²/m is 0.99 eV, as a mean over polarisations. That is summed over the 2 transitions within about 0.03 eV of the lowest. The first transition at that point whose mean Kane energy is 1 eV or more lies 2.35 eV higher.", "Some polarisation reaches 1 per μm at 7.46 eV, and at 8.37 eV all of them do, a spread of 0.92 eV. The first polarisation lies along b and the last at 22° from a, 90° apart.", "Up to 14 eV, the mean ε₂, smoothed by 0.1 eV, has peaks of 2.1 at 9.1 eV, 3.1 at 10.0 eV and 3.0 at 11.9 eV.", "The remaining notes are on the crystal's structure and ground state.", "The crystal lies 119 meV per atom above another structure of this formula, a measured one (COD 2105403) in space group Cmc2_1, whose strongest bonds, judged by their lengths, form a three-dimensional network."]}, "run_times": {"this_property": ["HSE06 single point with band energies (10 atoms, 81 k-points, bands at 7 k-points): 13 s on 16 vCPUs (Intel Xeon).", "r²SCAN+rVV10 single point with independent-particle optics (10 atoms, 180 k-points, 90-point k-mesh for the optics, 50 bands, k·p interpolation between the k-points): 28 s on 4 vCPUs (Intel Xeon).", "r²SCAN+rVV10 single point with independent-particle optics (10 atoms, 180 k-points, 1 k-point for the optics, 18 empty bands): 16 s on 4 vCPUs (Intel Xeon).", "Together these used 6.4 vCPU-minutes."]}}